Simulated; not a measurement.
{"material": "amorphous SiO₂/largely crystalline HfO₂ with an oxide layer of 50% Ho and 50% Lu", "family": "dipole layers between amorphous silica and largely crystalline hafnia", "design": {"dopant": "Lu", "codopant": "Ho", "share": 50}, "added_cations_1e14_per_cm2": {"Ho": 3.63, "Lu": 3.63}, "method": "Learned potentials made this structure. NEP89 quenched the two films, and PET-MAD relaxed them, and then, with every mass set to 25 u, melted the middle of the stack at 5000 K, held it at 3200 K for 4.5 ps, cooled it to 1400 K in 9 ps and then to 100 K, and relaxed it. r²SCAN in our DFT code at 500 eV (PAW, Γ point, dipole correction) then relaxed it for up to 12 steps, towards 0.12 eV/Å. Atoms tagged 0 stayed where the potentials put them, and those tagged 2 moved as one body. The undoped stacks' and crystalline oxides' values were calculated beforehand in our DFT code, with the same PAW files. A threshold shift is the vacuum step of a blank, which is the same stack with a layer of HfO₂, less this stack's. The learned potential is poor for open 4f shells, so it melted Y in place of Ho, and only the DFT relaxation tells the two apart. There Ho is trivalent, with its 4f electrons held in the core, so their levels are left out of the gap.", "check_against_measurements": "This method missed its check: for six elements, differences between mean shifts were 0.32 V off, where 0.25 was allowed and predicting no change gives 0.44. That supports a large change's direction, and not its size. The other quantities are unchecked. No measured shift was compared for Ho. No measured shift was compared for Lu.", "limits": "There is no silicon channel, gate metal or fixed charge, and the layer was put at the interface by hand. The potentials have no explicit long-range electrostatics. PET-MAD's energies favour large dipoles more than r²SCAN's do, so it probably exaggerates differences between layers. The slab's free faces can set its gap. The melt's height is fixed by an assumed volume for each oxide, which the added thickness mostly repeats.", "note": "This is one small glass. Its step scatters from glass to glass by 0.6 to 1.2 V, depending on the layer, so only the mean of many is a prediction. A state's shares are as our DFT code divides it among the atoms, and another division would give other shares.", "caution": "Some of these results are doubtful; see the notes after them.", "zero_of_the_shifts": "The blank only adds HfO₂ to HfO₂, which should shift nothing, yet its vacuum step lies 0.26 ± 0.05 V from that of the stack with no layer, for an unknown cause. So the zero of these shifts is unsure by about that much, and those from the blank were mostly more negative than the measured ones. This layer's mean shift is negative from the blank and positive from the stack with no layer, so the calculation doesn't show which way it moves a threshold.", "threshold_shift_of_all_cells_V": {"mean": -0.219, "standard_error": 0.072, "cells": 128, "mean_from_the_stack_with_no_layer": 0.046}, "r2SCAN": {"vacuum_step_hafnia_less_silica_eV": -1.555, "slab_gap_eV": 4.244, "highest_filled_state_shares": {"Si": 0.0, "O": 0.95, "Hf": 0.05, "Ho": 0.0, "Lu": 0.0}, "lowest_empty_state_shares": {"Si": 0.03, "O": 0.54, "Hf": 0.34, "Ho": 0.04, "Lu": 0.05}, "threshold_shift_V": -0.847, "largest_force_left_eV_per_angstrom": 0.116, "dopants": {"Ho": {"effective_coordination_number": 5.08, "oxygen_bond_angstrom": 2.242, "share_of_its_oxygens_on_Si": 0.48, "share_of_its_oxygens_on_Hf": 0.67}, "Lu": {"effective_coordination_number": 5.35, "oxygen_bond_angstrom": 2.218, "share_of_its_oxygens_on_Si": 0.46, "share_of_its_oxygens_on_Hf": 0.62}}, "Si_O_Si_bridges": 39, "oxygens_on_one_Si": 18, "O_O_bonds": 0}, "structure_from_the_learned_potentials": {"cell_angstrom": [10.5, 10.5, 29.0], "elements": "Si O O O O O Si Si Si O O Si O O O O Si O Si O O Si Si O O O Si O O Si O O Si Si O Si O Si O O Si Si Si O O O O O Si O O O O O O O O O Si O O O Si O Si O Si O O O Si O Hf Hf Hf O O O O O O O O O O O O Hf Hf Hf O O Hf Hf Hf O Hf Hf O Hf Hf O O O O O Hf O O O Hf Hf O Hf O O O Hf O Hf O O O O O O O O Hf O O O O O O Hf Hf Hf O Hf O O O O Ho O O O Ho O O O O Ho O O O Lu Lu O Lu Ho Lu O", "tags": "11100010111010010101100000010100011110001100100101010010101101101001010122221122211221111112112221212121112211112111221221111222221221212221112211111111111111111111", "positions_angstrom": [[1.283, 7.465, 13.353], [8.939, 5.069, 9.772], [5.1, 0.833, 10.314], [1.648, 9.165, 5.552], [3.771, 7.743, 5.174], [7.476, 1.032, 5.815], [2.605, 10.127, 12.873], [8.667, 5.42, 8.228], [9.129, 4.877, 11.354], [1.391, 0.65, 12.471], [3.66, 0.478, 13.751], [5.131, 8.196, 5.961], [2.645, 3.635, 16.008], [7.151, 5.95, 8.108], [3.136, 3.356, 7.117], [0.268, 4.98, 11.607], [9.757, 3.975, 6.206], [2.298, 8.0, 16.596], [4.71, 3.02, 7.09], [1.83, 9.036, 13.838], [1.803, 4.214, 9.411], [0.182, 9.459, 6.168], [2.316, 7.725, 5.87], [6.136, 0.165, 7.837], [9.752, 8.157, 5.831], [8.655, 4.036, 7.394], [6.038, 0.501, 6.278], [7.802, 8.606, 13.321], [9.465, 2.635, 5.401], [1.393, 3.918, 10.989], [4.958, 1.707, 6.152], [1.26, 6.576, 5.451], [10.224, 6.617, 6.016], [3.592, 7.867, 11.432], [9.484, 0.944, 12.513], [5.769, 2.374, 10.037], [8.412, 6.201, 12.06], [5.891, 5.716, 7.119], [1.317, 1.88, 8.419], [0.708, 3.971, 6.923], [6.446, 0.232, 9.43], [1.651, 2.399, 16.245], [0.189, 0.71, 8.578], [9.818, 6.382, 7.587], [10.276, 7.939, 12.876], [0.458, 9.828, 7.744], [9.933, 0.17, 5.452], [7.237, 1.684, 9.715], [9.016, 1.282, 6.169], [0.429, 2.594, 10.92], [6.062, 6.858, 5.945], [0.008, 0.229, 10.116], [9.345, 1.273, 7.789], [4.539, 5.926, 8.011], [3.586, 7.536, 9.86], [2.402, 7.455, 7.481], [2.327, 7.121, 12.154], [9.585, 5.311, 5.278], [0.173, 1.13, 11.431], [5.568, 3.386, 11.229], [4.741, 8.423, 7.532], [4.986, 7.774, 12.197], [0.897, 8.701, 16.911], [5.104, 2.772, 8.634], [8.785, 7.336, 13.17], [5.697, 9.625, 5.455], [1.774, 3.389, 7.988], [2.61, 3.613, 11.964], [5.662, 4.224, 6.52], [2.503, 0.996, 16.247], [3.788, 7.325, 8.287], [6.954, 9.489, 10.268], [4.345, 4.558, 23.386], [7.845, 9.81, 23.404], [6.094, 1.893, 22.289], [7.845, 0.778, 22.012], [9.64, 4.64, 19.856], [5.739, 9.259, 15.256], [6.096, 8.516, 23.773], [4.346, 3.305, 21.801], [7.848, 8.559, 21.819], [0.433, 2.312, 15.184], [1.568, 5.062, 18.798], [6.092, 5.705, 23.819], [6.091, 0.459, 23.825], [7.746, 7.449, 17.779], [7.625, 10.237, 17.723], [9.291, 6.106, 18.525], [4.403, 8.865, 19.708], [4.636, 3.656, 16.51], [6.305, 2.178, 20.128], [4.345, 0.777, 22.004], [2.679, 6.543, 18.114], [7.975, 2.042, 13.428], [4.344, 9.812, 23.401], [0.844, 0.779, 22.005], [0.844, 4.559, 23.391], [7.928, 3.383, 19.741], [4.347, 8.557, 21.818], [4.446, 0.095, 15.746], [7.843, 4.557, 23.39], [4.286, 2.363, 18.153], [2.594, 0.462, 23.822], [5.04, 3.852, 14.442], [1.044, 10.037, 17.908], [4.186, 5.188, 17.88], [2.596, 7.148, 22.298], [9.591, 3.266, 23.765], [9.656, 2.153, 19.997], [9.623, 9.989, 19.699], [0.85, 3.502, 19.703], [0.725, 8.845, 19.793], [9.598, 8.518, 23.775], [6.06, 1.152, 18.397], [4.475, 7.687, 18.076], [6.021, 7.388, 20.076], [7.845, 6.033, 22.006], [9.594, 1.896, 22.293], [2.563, 7.417, 19.944], [9.596, 7.149, 22.299], [2.596, 5.706, 23.819], [2.638, 9.96, 19.871], [7.36, 5.143, 18.991], [9.616, 7.418, 20.173], [2.313, 2.118, 20.114], [2.596, 3.266, 23.757], [0.84, 3.306, 21.807], [9.596, 0.461, 23.826], [2.595, 1.895, 22.288], [7.844, 3.306, 21.804], [8.131, 3.632, 14.678], [9.594, 5.706, 23.819], [0.846, 6.03, 22.005], [10.258, 9.163, 15.852], [0.845, 8.556, 21.817], [5.988, 6.324, 18.14], [0.844, 9.812, 23.4], [6.095, 7.148, 22.298], [6.093, 3.264, 23.758], [2.724, 0.979, 18.516], [6.304, 1.171, 12.983], [5.975, 10.097, 19.784], [4.346, 6.031, 22.001], [2.595, 8.518, 23.772], [4.356, 2.638, 12.792], [9.86, 5.121, 16.965], [3.214, 9.49, 11.55], [1.031, 2.321, 17.811], [9.48, 0.938, 18.107], [0.353, 7.621, 18.054], [6.179, 5.191, 16.397], [8.544, 0.62, 14.9], [8.59, 6.506, 14.582], [10.156, 4.779, 14.986], [4.34, 10.307, 17.816], [7.755, 2.332, 18.031], [1.102, 6.316, 14.421], [6.208, 9.533, 12.229], [7.758, 8.862, 19.637], [5.522, 1.662, 16.123], [6.774, 5.128, 14.427], [7.79, 9.108, 15.801], [0.008, 0.261, 14.382], [8.498, 3.58, 12.073]]}, "structure_after_r2SCAN": {"cell_angstrom": [10.5, 10.5, 29.0], "elements": "Si O O O O O Si Si Si O O Si O O O O Si O Si O O Si Si O O O Si O O Si O O Si Si O Si O Si O O Si Si Si O O O O O Si O O O O O O O O O Si O O O Si O Si O Si O O O Si O Hf Hf Hf O O O O O O O O O O O O Hf Hf Hf O O Hf Hf Hf O Hf Hf O Hf Hf O O O O O Hf O O O Hf Hf O Hf O O O Hf O Hf O O O O O O O O Hf O O O O O O Hf Hf Hf O Hf O O O O Ho O O O Ho O O O O Ho O O O Lu Lu O Lu Ho Lu O", "tags": "11100010111010010101100000010100011110001100100101010010101101101001010122221122211221111112112221212121112211112111221221111222221221212221112211111111111111111111", "positions_angstrom": [[1.373, 7.763, 13.252], [8.954, 5.114, 9.767], [5.316, 0.988, 10.426], [1.648, 9.165, 5.552], [3.771, 7.743, 5.174], [7.476, 1.032, 5.815], [2.673, 10.369, 12.549], [8.667, 5.42, 8.228], [9.25, 5.144, 11.33], [1.497, 0.961, 12.288], [3.887, 0.662, 13.274], [5.131, 8.196, 5.961], [2.692, 4.168, 15.623], [7.151, 5.95, 8.108], [3.136, 3.356, 7.117], [0.389, 5.236, 11.519], [9.757, 3.975, 6.206], [2.316, 8.419, 16.214], [4.71, 3.02, 7.09], [1.942, 9.359, 13.63], [1.837, 4.311, 9.334], [0.182, 9.459, 6.168], [2.316, 7.725, 5.87], [6.136, 0.165, 7.837], [9.752, 8.157, 5.831], [8.655, 4.036, 7.394], [6.038, 0.501, 6.278], [7.978, 9.048, 13.118], [9.465, 2.635, 5.401], [1.433, 4.086, 10.912], [4.958, 1.707, 6.152], [1.26, 6.576, 5.451], [10.224, 6.617, 6.016], [3.655, 8.057, 11.354], [9.587, 1.237, 12.56], [5.934, 2.52, 9.973], [8.5, 6.509, 11.94], [5.891, 5.716, 7.119], [1.317, 1.88, 8.419], [0.708, 3.971, 6.923], [6.58, 0.341, 9.39], [1.655, 2.962, 15.749], [0.189, 0.71, 8.578], [9.818, 6.382, 7.587], [10.424, 8.173, 12.598], [0.458, 9.828, 7.744], [9.933, 0.17, 5.452], [7.356, 1.821, 9.546], [9.016, 1.282, 6.169], [0.375, 2.831, 10.83], [6.062, 6.858, 5.945], [-0.037, 0.357, 10.139], [9.345, 1.273, 7.789], [4.539, 5.926, 8.011], [3.65, 7.495, 9.86], [2.402, 7.455, 7.481], [2.491, 7.28, 12.187], [9.585, 5.311, 5.278], [0.17, 1.369, 11.371], [5.768, 3.625, 11.083], [4.741, 8.423, 7.532], [5.043, 8.166, 12.127], [0.883, 9.063, 16.474], [5.104, 2.772, 8.634], [8.904, 7.738, 12.967], [5.697, 9.625, 5.455], [1.774, 3.389, 7.988], [2.676, 3.735, 11.832], [5.662, 4.224, 6.52], [2.378, 1.484, 15.557], [3.788, 7.325, 8.287], [7.103, 9.65, 10.275], [4.245, 5.117, 22.92], [7.745, 10.37, 22.938], [5.994, 2.453, 21.823], [7.745, 1.338, 21.546], [9.553, 5.193, 19.54], [5.859, 9.741, 14.847], [5.996, 9.075, 23.307], [4.246, 3.864, 21.335], [7.748, 9.119, 21.353], [0.422, 3.003, 14.708], [1.564, 5.538, 18.431], [5.992, 6.264, 23.353], [5.991, 1.018, 23.359], [7.731, 7.985, 17.328], [7.483, 10.733, 17.326], [9.221, 6.605, 18.174], [4.3, 9.385, 19.252], [4.641, 4.174, 16.112], [6.207, 2.732, 19.68], [4.245, 1.337, 21.538], [2.669, 6.997, 17.729], [8.162, 2.424, 13.562], [4.244, 10.371, 22.935], [0.744, 1.338, 21.539], [0.744, 5.118, 22.926], [7.841, 3.906, 19.282], [4.247, 9.117, 21.352], [4.463, 0.468, 15.35], [7.743, 5.117, 22.924], [4.182, 2.83, 17.707], [2.494, 1.021, 23.356], [5.061, 4.312, 14.081], [0.974, 10.511, 17.301], [4.204, 5.66, 17.547], [2.496, 7.707, 21.832], [9.491, 3.825, 23.299], [9.535, 2.689, 19.448], [9.566, 10.546, 19.109], [0.726, 4.004, 19.236], [0.629, 9.401, 19.322], [9.498, 9.077, 23.309], [5.949, 1.656, 17.992], [4.434, 8.198, 17.632], [5.951, 7.939, 19.626], [7.745, 6.592, 21.54], [9.494, 2.456, 21.827], [2.522, 7.946, 19.513], [9.496, 7.708, 21.834], [2.496, 6.266, 23.353], [2.503, 10.486, 19.392], [7.306, 5.678, 18.546], [9.512, 7.995, 19.73], [2.193, 2.625, 19.647], [2.496, 3.826, 23.291], [0.74, 3.865, 21.341], [9.496, 1.02, 23.36], [2.495, 2.454, 21.822], [7.744, 3.865, 21.338], [8.058, 4.09, 14.659], [9.494, 6.266, 23.353], [0.746, 6.59, 21.539], [10.264, 9.351, 15.352], [0.745, 9.116, 21.352], [5.934, 6.857, 17.694], [0.744, 10.372, 22.934], [5.995, 7.708, 21.832], [5.993, 3.823, 23.292], [2.603, 1.501, 18.052], [6.53, 1.594, 12.994], [5.853, 10.638, 19.384], [4.246, 6.59, 21.535], [2.495, 9.078, 23.306], [4.504, 2.905, 12.599], [9.847, 5.43, 16.773], [3.089, 9.618, 11.216], [1.01, 2.8, 17.296], [9.287, 1.501, 17.485], [0.343, 8.054, 17.663], [6.078, 5.816, 15.927], [8.871, 1.125, 15.098], [8.613, 6.966, 14.398], [10.081, 5.209, 14.775], [4.221, 10.784, 17.385], [7.579, 2.874, 17.551], [1.102, 6.701, 14.385], [6.236, 9.961, 12.221], [7.675, 9.423, 19.182], [5.41, 2.109, 15.68], [6.794, 5.568, 13.994], [7.886, 9.446, 15.506], [0.316, 0.702, 14.319], [8.65, 3.926, 12.184]]}, "notes_on_the_results": {"known_limit": "Where our DFT code holds a lanthanide's 4f shell in the core, it uses pslibrary's PAW files with an added f projector. That projector was set by agreement with VASP, so a repeat in VASP isn't wholly independent. "}, "run_times": ["melt and quench of 2 cells with the learned potential PET-MAD, 64 runs (164 atoms): 3,390 to 8,119 s each on 4 vCPUs (AMD EPYC).", "r²SCAN relaxation in our DFT code, 128 runs (164 atoms): 139 to 1,400 s each on 16 vCPUs (AMD EPYC, Intel Xeon).", "HSE06 single point in our DFT code, 4 runs (164 atoms): 642 to 1,086 s each on 16 vCPUs (AMD EPYC, Intel Xeon)."]}